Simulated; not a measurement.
{"formula": "Rb2CdI2Cl2", "space_group": "Ama2", "property": "spin–orbit splittings at the band edges", "method": {"name": "r²SCAN with spin–orbit coupling", "program": "dft", "known_error": "In our tests on 11 semiconductors with no atom heavier than tellurium, r²SCAN's split-off energies were typically 5% under the measured ones (in Carrier and Wei, arXiv:cond-mat/0403409), while its gaps are usually too narrow, and its spin splittings have had only one test against measurement (Sakano et al., arXiv:1205.3005)."}, "notes": ["The bands, and so the gap, were made self-consistent with spin–orbit coupling, with no atom moved.", "The remaining notes are on the crystal's structure and ground state.", "The gap of a halide in r²SCAN+rVV10 is typically 25 to 35% too narrow, by our tests.", "With spin–orbit coupling a gap in r²SCAN+rVV10 is usually too narrow, so it needn't be nearer the real one than the gap without."], "caution": "The crystal's structure or ground state is in some doubt; see the notes after the results.", "structure": {"cell": {"a": 11.286, "b": 11.296, "c": 8.233}, "sites": [["Rb", "4a", 0, 0, 0], ["Rb", "4b", 0.25, 0.1681, 0.4522], ["Cd", "4b", 0.25, 0.2828, 0.9405], ["I", "8c", 0.0508, 0.305, 0.1378], ["Cl", "4b", 0.25, 0.0804, 0.8229], ["Cl", "4b", 0.25, 0.4276, 0.7122]], "relaxed_in": "r²SCAN+rVV10", "starting_structure": "a calculated one, made by putting other elements into a structure from the Materials Project or the Crystallography Open Database and relaxing it with the learned potential PET-OMat"}, "values": {"r²SCAN_gap_without_the_coupling_eV": 3.95, "r²SCAN_gap_with_the_coupling_eV": 3.71, "valence_top_at": "Γ", "conduction_bottom_at": "Γ", "valence_spin_splitting_meV": 0, "valence_spin_splitting_coefficient_α_eV_Å": "under 0.05", "conduction_spin_splitting_meV": 0, "conduction_spin_splitting_coefficient_α_eV_Å": 0.14}, "ground_state": {"method": "r²SCAN+rVV10", "program": "dft", "energy_above_hull_meV_per_atom": 33, "magnetic_order": "none"}, "notes_on_the_results": {"notes": ["Without the coupling, neither edge is a threefold level that lies clear of the other bands, so no split-off energy is given.", "Spins at the valence edge: the band's two branches lie within 1 meV of each other. Near Γ they have no splitting that is linear in k, or one with a coefficient under 0.05 eV Å. The fit gives about 0.016, which is too small to be resolved here.", "Spins at the conduction edge: the band's two branches lie within 1 meV of each other. Near Γ they part by 2αk, with a linear coefficient α of 0.14 eV Å across [0 0 1] and next to nothing along it. The spins circle round the point at right angles to k, in Rashba's pattern. Their component along any one axis makes up at most 56% of their squared length, with each direction of k weighted by its splitting squared. Rashba's pattern makes up 100% of the spins' squared length, with the same weights.", "The remaining notes are on the crystal's structure and ground state.", "The crystal lies 33 meV per atom above another structure of this formula, one from Alexandria in space group I4/mmm."]}, "run_times": {"this_property": ["r²SCAN single point, 2 runs (14 atoms): 22 s (18 k-points) and 47 s (96 k-points) on 4 vCPUs (Intel Xeon).", "r²SCAN single point with band energies (14 atoms, 18 k-points, bands at 42 k-points): 19 s on 16 vCPUs (Intel Xeon).", "r²SCAN single point with band energies (14 atoms, 18 k-points, bands at 9 k-points): 41 s on 4 vCPUs (Intel Xeon).", "r²SCAN+SOC single point with band energies (14 atoms, 18 k-points, with a search for the band edges over many further k-points): 2.5 min on 16 vCPUs (Intel Xeon).", "Together these used 52 vCPU-minutes."]}}